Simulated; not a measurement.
{"formula": "BiTeO4", "space_group": "C2", "property": "point defect", "of": {"defect": "Cl on O's site", "site": ["O", "4c", 0.0989, 0.3019, 0.3584]}, "method": {"name": "DD-RSH-CAM supercell at one k-point, with the atoms held where r²SCAN left them after a search in PBEsol, and corrected for its size", "program": "VASP 6.6.1, with our DFT code for the band gap and the permittivities, and pydefect 0.10.1 for the correction", "known_error": "Seventeen donors' levels were 0.19 eV from measured ones on average, but the six deeper than 0.1 eV were 0.4 off and the worst 1.7."}, "notes": ["Only the nearest neighbours are listed, so longer bonds may be left out.", "In our tests on nine oxides of Zn, Cd or main-group metals, DD-RSH-CAM's gap was always wider than the measured one, by 0.7 eV on average. So this gap may be too wide, and levels may lie nearer one edge or both than is given.", "The remaining notes are on the crystal's structure and ground state.", "With spin–orbit coupling a gap in r²SCAN is usually too narrow, so it needn't be nearer the real one than the gap without."], "caution": "Some of these results are doubtful; see the notes after them.", "values": {"host_band_gap_eV": 4.47, "stable_charges": [1, -1], "transition_levels": [{"charges": "+1/-1", "above_valence_band_eV": 3.05, "below_conduction_band_eV": 1.43}]}, "structure": {"cell": {"a": 12.788, "b": 5.608, "c": 10.306, "beta": 114.56}, "sites": [["Bi", "2a", 0, 0, 0], ["Bi", "2b", 0, 0.0673, 0.5], ["Bi", "4c", 0.2251, 0.5085, 0.0986], ["Te", "4c", -0.0006, 0.552, 0.2493], ["Te", "4c", 0.2328, 0.6301, 0.6354], ["O", "4c", 0.0685, 0.767, 0.4058], ["O", "4c", 0.0784, 0.331, 0.9065], ["O", "4c", 0.1003, 0.6675, 0.1662], ["O", "4c", 0.0989, 0.3019, 0.3584], ["O", "4c", 0.1033, 0.7924, 0.874], ["O", "4c", 0.111, 0.4527, 0.6699], ["O", "4c", 0.1833, 0.9416, 0.6541], ["O", "4c", 0.1849, 0.148, 0.1585]], "relaxed_in": "r²SCAN", "starting_structure": "a calculated one from the Alexandria database"}, "ground_state": {"method": "r²SCAN", "program": "our DFT code", "energy_above_hull_meV_per_atom": 0, "magnetic_order": "none"}, "notes_on_the_results": {"notes": ["Charges from +1 to −1 were calculated, in a supercell of 72 atoms whose images lie 10.3 Å apart. There, at one mean-value k-point, away from Γ, VASP relaxed 13 defect structures with PBEsol, and then, with r²SCAN, the best at each charge that the defect held. A relaxation stops, often at its first step in the second functional, once it is predicted to gain under 4 meV more in the first or 8 meV in the second, and that gain is counted. One that runs out of steps may have up to 50 meV left. The size correction (after Kumagai and Oba) uses a static permittivity of 24 to 67 by axis. Of three sites it is on the one that is lowest at a charge of +1, by 0.34 and 0.46 eV in PBEsol. Its other charges were started only there, and on another site its levels may differ. Of the eight sites that O has, only three were calculated.", "VASP then ran DD-RSH-CAM on three of the defect's structures and on the perfect cell, with the atoms held. Those are the states that were stable in r²SCAN or might become so, and the hybrid hasn't tested any other charge. The valence-band top is the perfect cell's highest level, moved by r²SCAN's step from its k-point to the true top, and the gap of 4.5 eV is DD-RSH-CAM's by our DFT code. These values leave out spin–orbit coupling, which narrows the ground state's gap by 0.18 eV. DD-RSH-CAM's share of exact exchange falls from 100% at short range to 19% at long range, which is the inverse of the crystal's electronic permittivity, and is half way between at 0.4 Å.", "As the Fermi level rises through the gap, the defect's charge goes from +1 to −1. (+1/−1) lies 3.05 eV above the valence-band top and 1.43 eV below the conduction-band bottom. It takes more than one electron at once (negative U), and there the charge 0 lies 0.53 eV higher.", "Counting from the valence-band top, the study from r²SCAN's energies, in HSE06's gap of 3.7 eV, has (+1/−1) at 2.49 eV. That puts (+1/−1) 1.26 eV below HSE06's conduction-band bottom.", "At a charge of +1, it has 2 Te at 2.42 to 2.67 Å, 1 Bi at 2.80 Å and 2 O at 2.86 to 2.92 Å, where O had 2 Te at 1.91 to 2.33 Å, 1 Bi at 2.64 Å and 2 O at 2.72 Å. At a charge of −1, it has 2 Te at 2.57 to 2.60 Å, 1 Bi at 2.79 Å and 6 O at 2.97 to 3.11 Å, where O had 2 Te at 1.91 to 2.33 Å, 1 Bi at 2.64 Å and 6 O at 2.71 to 3.09 Å, and lies 0.3 Å off the site.", "At a charge of −1, DD-RSH-CAM leaves a force of 1.0 eV/Å, net of any in the perfect cell, on an atom, so that state might gain up to some tenths of an eV by relaxing.", "Another form of this crystal is 4 meV per atom lower, so this one may be unstable to a distortion that this supercell can't hold.", "The remaining notes are on the crystal's structure and ground state.", "Without spin–orbit coupling, a wide gap in r²SCAN of an oxide of Bi is typically within about 10% of the measured edge of absorption."]}, "run_times": {"this_property": ["Our DFT code, r²SCAN DFPT permittivity and Born charges with their ground state (24 atoms, 30 k-points, further k-points of its own for the field's response): 38 s on 16 vCPUs (AMD EPYC).", "Our DFT code, RPA@r²SCAN dielectric matrix at one q-point with its ground state (24 atoms, 3 k-points, 1,402 empty bands, 150 eV screening cutoff): 2.2 min on 16 vCPUs (AMD EPYC).", "Our DFT code, DD-RSH-CAM single point (24 atoms, 30 k-points): 3.6 min on 16 vCPUs (AMD EPYC).", "Our DFT code, DD-RSH-CAM's screened stand-in single point with band energies (24 atoms, 30 k-points, bands at 4 k-points): 4.8 min on 16 vCPUs (AMD EPYC).", "Our DFT code, r²SCAN single point (24 atoms, 30 k-points): 22 s on 4 vCPUs (AMD EPYC).", "Our DFT code, HSE06 single point with band energies (24 atoms, 30 k-points, bands at 4 k-points): 3.7 min on 16 vCPUs (AMD EPYC).", "Our DFT code, r²SCAN single point with band energies (24 atoms, 60 k-points, bands at 4 k-points): 12 s on 16 vCPUs (AMD EPYC).", "Our DFT code, r²SCAN DFPT Γ-point phonons, permittivity and Born charges with their ground state (24 atoms, 30 k-points, further k-points of its own for the field's response): 97 s on 16 vCPUs (AMD EPYC).", "pydefect, finite-size charge corrections, 14 runs: 2 to 3 s each on 4 vCPUs, summing to 31 s.", "Its runs, timed or not, include those on the perfect crystal, and the semilocal search for the defect's structures."]}}